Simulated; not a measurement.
{"formula": "BaSrMgSi2O7", "space_group": "P2_1", "property": "Bader charges", "method": {"name": "r²SCAN, with Bader's analysis of the density", "program": "our DFT code", "known_error": "In our tests on over 100 crystals, our DFT code's and VASP's mean charges of an element differed by 0.01 e in the median, and by about 0.3 e at most, in perchlorates, where our DFT code's match a calculation with all the electrons."}, "notes": ["Sites are numbered by element in the order of the structure's list, and are given only where an element's atoms differ by 0.05 e or more.", "A Bader charge is not an oxidation state: in a salt it's usually smaller, and in an alloy it also counts how the atoms share the space.", "Our own script averages the atoms' charges, and gives any maximum of the density on a bond between two like atoms of a non-metal or metalloid to those atoms.", "The remaining notes are on the crystal's structure and ground state.", "The gap in r²SCAN is typically 20 to 30% too narrow, by our tests."], "structure": {"cell": {"a": 5.275, "b": 8.122, "c": 8.126, "beta": 90.91}, "sites": [["Ba", "2a", 0.0131, 0, 0.0881], ["Sr", "2a", 0.0042, 0.6662, 0.4162], ["Mg", "2a", 0.4979, 0.8335, 0.747], ["Si", "2a", 0.4446, 0.4708, 0.6016], ["Si", "2a", 0.4562, 0.1952, 0.8767], ["O", "2a", 0.2397, 0.6911, 0.1273], ["O", "2a", 0.2513, 0.9727, 0.4045], ["O", "2a", 0.2953, 0.4111, 0.4347], ["O", "2a", 0.3109, 0.0274, 0.8189], ["O", "2a", 0.3122, 0.642, 0.6613], ["O", "2a", 0.3357, 0.2551, 0.0503], ["O", "2a", 0.3492, 0.3333, 0.7404]], "relaxed_in": "r²SCAN", "starting_structure": "a calculated one from the Materials Project"}, "values": {"mean_charges_e": {"Ba": 1.64, "Sr": 1.67, "Mg": 1.76, "Si": 3.3, "O": -1.67}, "charges_of_unlike_sites_e": {"O1": -1.63, "O2": -1.64, "O3": -1.67, "O4": -1.67, "O5": -1.67, "O6": -1.67, "O7": -1.71}, "mean_basin_volumes_Å3": {"Ba": 24.3, "Sr": 17.2, "Mg": 5.2, "Si": 2.9, "O": 17.4}}, "ground_state": {"method": "r²SCAN", "program": "our DFT code", "energy_above_hull_meV_per_atom": 1, "magnetic_order": "none"}, "run_times": {"this_property": ["Our DFT code, r²SCAN single point with Bader charges (24 atoms, 112 k-points): 25 s on 16 vCPUs (AMD EPYC)."]}}